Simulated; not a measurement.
{"formula": "NbRh4Pt4", "space_group": "I4/mmm", "property": "electric field gradients and quadrupole couplings", "method": {"name": "r²SCAN", "program": "dft", "known_error": "These runs use's own PAW data, which differ from the ground state's."}, "notes": ["The gradients are for atoms at rest. Vzz is the tensor's principal value of largest size. A coupling is the size of eQVzz/h, for the isotope's tabulated quadrupole moment Q (Stone, IAEA, INDC(NDS)-0833, 2021).", "Spin–orbit coupling is left out, which can move the gradients at and beside Pt. In our tests it moved some heavy elements' by next to nothing, and Bi's in Bi₂Se₃ by over half.", "We haven't compared a gradient at Pt with measurement, so the known error doesn't cover it."], "caution": "Some of these results are doubtful; see the notes after them.", "values": {"sites": {"Nb": {"Vzz_1e21_V_per_m2": 0.28, "asymmetry": 0.0, "isotope": "93Nb", "quadrupole_coupling_size_MHz": 2.18, "highest_NQR_line_MHz": 0.363}, "Rh": {"Vzz_1e21_V_per_m2": -0.78, "asymmetry": 0.8}, "Pt": {"Vzz_1e21_V_per_m2": -1.94, "asymmetry": 0.33, "Vzz_axis": "along c"}}}, "structure": {"cell": {"a": 8.287, "c": 3.863}, "sites": [["Nb", "2a", 0, 0, 0], ["Rh", "8h", 0.3385, 0.3385, 0], ["Pt", "8i", 0.3279, 0, 0]], "relaxed_in": "r²SCAN", "starting_structure": "a calculated one, made by putting other elements into a structure from the Materials Project or the Crystallography Open Database and relaxing it with the learned potential PET-OMat"}, "ground_state": {"method": "r²SCAN", "program": "dft", "energy_above_hull_meV_per_atom": 0, "magnetic_order": "none"}, "notes_on_the_results": {"notes": ["By Löwdin's projections in the DFT code, Pt's d orbitals hold 8.89 electrons, and dxy + dx²−y² − (dxz + dyz)/2 − dz² is +0.02, with z along the axis of Vzz. These counts move charge from anions to cations, so they compare only between sites with like neighbours, and to about 0.03 electron. A positive imbalance makes Vzz more positive, but uneven p orbitals, which aren't counted, often outweigh it.", "The gradient at Pt is what is left of large parts that cancel.", "At Nb and Rh, a coarser mesh of k-points may change the gradient by up to a quarter, or by 0.04 × 10²¹ V/m² where it is small.", "Where the asymmetry is near 1, Vzz's sign and axis say little."]}, "run_times": {"this_property": ["r²SCAN single point with electric field gradients (9 atoms, 3,000 k-points): 80 s on 4 vCPUs (Intel Xeon).", "r²SCAN single point with electric field gradients on a coarser k-mesh as a check (9 atoms, 1,440 k-points): 31 s on 4 vCPUs (Intel Xeon).", "r²SCAN single point (9 atoms, 648 k-points): 28 s on 4 vCPUs (AMD EPYC).", "Together these used 9.3 vCPU-minutes."]}}